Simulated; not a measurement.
{"formula": "Sc3CSe", "space_group": "Cmcm", "property": "magnetic moments under pressure", "method": {"name": "r²SCAN, from cells of slightly less and more volume with the shape and atoms relaxed, at 0 K", "program": "dft", "known_error": "In our tests of r²SCAN on three strongly magnetic metals, the net moment's fall with pressure was within 12% of the measured one in two of them, but three times too small in YFe₂, and in 29 crystals whose d ln m/d ln V was 1 or more, another meta-GGA found no magnetic order in half, and typically differed by a factor of two in the rest."}, "caution": "Some of these results are doubtful; see the notes after them.", "structure": {"cell": {"a": 3.519, "b": 11.265, "c": 8.697}, "sites": [["Sc", "4c", 0, 0.0574, 0.25], ["Sc", "8f", 0, 0.3748, 0.0498], ["C", "4a", 0, 0, 0], ["Se", "4c", 0, 0.7468, 0.25]], "relaxed_in": "r²SCAN", "starting_structure": "a guess, made by putting other elements into another crystal's structure, and relaxing or resizing it with learned potentials"}, "values": {"log_moment_slope_with_log_volume": null, "hydrostatic_bulk_modulus_GPa": 95.8}, "ground_state": {"method": "r²SCAN", "program": "dft", "energy_above_hull_meV_per_atom": 18, "magnetic_order": "ferromagnetic", "kind_of_order_is_decided_in_this_method": false}, "notes_on_the_results": {"notes": ["With 2% less and more volume (steps of 0.02 in ln V), and the shape and atoms relaxed, in the same magnetic order, the pressure changes by +2.01 and −1.82 GPa, which is a bulk modulus of 95.8 GPa. Each 1% of volume changes a by 0.25%, b by 0.53% and c by 0.22%.", "The integral of the spin density's size, which is 0.08 μB per atom, changes by −1.08% when squeezed and by +6.39% when stretched. Those make no single slope, as where the spin state changes. The squeezed side alone gives a d ln m/d ln V of 0.54 and the stretched side 3.19, and neither counts as a result.", "The remaining notes are on the crystal's structure and ground state.", "The magnetic order is undecided, since the lowest states are too close to rank with confidence. DFT often gives a metal weak moments that the real one lacks, so this one's may not be real."]}, "run_times": {"this_property": ["r²SCAN relaxation in a fixed cell, 8 runs (10 atoms, 576 k-points, spin-polarised): from 39 s (3 steps) to 57 s (4 steps) on 16 vCPUs (AMD EPYC), summing to 6.0 min."]}}